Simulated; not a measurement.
{"material": "amorphous SiO₂/largely crystalline HfO₂ with an oxide layer of Gd, at 3.6×10¹⁴ cations/cm²", "family": "thinner and thicker dipole layers between amorphous silica and largely crystalline hafnia", "design": {"dopant": "Gd", "codopant": null, "share": 50, "cations": 4}, "added_cations_1e14_per_cm2": {"Gd": 3.63}, "method": "Learned potentials made this structure. NEP89 quenched the two films, and PET-MAD relaxed them, and then, with every mass set to 25 u, melted the middle of the stack at 5000 K, held it at 3200 K for 4.5 ps, cooled it to 1400 K in 9 ps and then to 100 K, and relaxed it. r²SCAN in VASP at 420 eV (PAW, Γ point, dipole correction) then relaxed it for up to 12 steps, towards 0.12 eV/Å. Atoms tagged 0 stayed where the potentials put them, and those tagged 2 moved as one body. A threshold shift is the vacuum step of a blank, which is the same stack with a layer of HfO₂, less this stack's. The learned potential is poor for open 4f shells, so it melted Y in place of Gd, and only the DFT relaxation tells the two apart. There Gd is trivalent, with its 4f electrons held in the core, so their levels are left out of the gap. Our DFT code has no PAW file of Eu, Gd or Yb with 4f in the core, so VASP calculated these cells. The undoped ones are our DFT code's. The blank's layer has as many cations as this one. What HSE06 adds to the blank is taken from a blank with eight. No cell was tested for whether bonds still join the silica to the hafnia.", "check_against_measurements": "At this dose the method failed its check. With La, Al and Y, mean shifts from the blank were 0.165 V off, where predicting no shift gives 0.166, though the three came out in the measured order. From the stack with no layer, which wasn't the check's zero, they were 0.05 V off. The measured values were interpolated or scaled from other doses, and the other elements and quantities are unchecked at this one. Measured with Gd alone, in other stacks: about −0.35 V from a cap of unknown dose, though +0.11 V without the gate's silicon overlayer (Caraveo-Frescas et al., Applied Physics Letters, 2012).", "limits": "There is no silicon channel, gate metal or fixed charge, and the layer was put at the interface by hand. The potentials have no explicit long-range electrostatics. PET-MAD's energies favour large dipoles more than r²SCAN's do, so it probably exaggerates differences between layers. The slab's free faces can set its gap. The melt's height is fixed by an assumed volume for each oxide, which the added thickness mostly repeats.", "note": "This is one small glass. Its step scatters from glass to glass by 0.6 to 1.2 V, depending on the layer, so only the mean of many is a prediction. A state's shares are of its weight inside VASP's PAW spheres, and another division would give other shares.", "zero_of_the_shifts": "The blank only adds HfO₂ to HfO₂, which should shift nothing, yet its vacuum step lies 0.21 ± 0.05 V from that of the stack with no layer, for an unknown cause. So the zero of these shifts is unsure by about that much, and those from the blank were mostly more negative than the measured ones.", "threshold_shift_of_all_cells_V": {"mean": -0.266, "standard_error": 0.08, "cells": 127, "mean_from_the_stack_with_no_layer": -0.051}, "r2SCAN": {"vacuum_step_hafnia_less_silica_eV": -2.528, "slab_gap_eV": 3.541, "highest_filled_state_shares": {"O": 0.96, "Si": 0.0, "Hf": 0.0, "Gd": 0.04}, "lowest_empty_state_shares": {"O": 0.14, "Si": 0.0, "Hf": 0.86, "Gd": 0.0}, "threshold_shift_V": 2.237, "largest_force_left_eV_per_angstrom": 0.262, "dopants": {"Gd": {"effective_coordination_number": 5.13, "oxygen_bond_angstrom": 2.292, "share_of_its_oxygens_on_Si": 0.67, "share_of_its_oxygens_on_Hf": 0.61}}, "Si_O_Si_bridges": 39, "oxygens_on_one_Si": 18, "O_O_bonds": 0}, "structure_from_the_learned_potentials": {"cell_angstrom": [10.5, 10.5, 28.0], "elements": "O O O O Si O O Si O Si O Si O O O O O Si Si O O Si Si Si O Si O O O Si O O O Si Si O O O Si O Si O O Si O Si O O Si O O O O O Si O O O O O O Si O Si Si O O O Si O O Si O O Hf O O O O O Hf O Hf Hf O O O Hf Hf O Hf Hf O O Hf Hf O O O O O O O O O Hf O O Hf Hf O O O O O O O Hf O O O Hf Hf Hf O Hf Hf O O O Hf O O O Hf O O O Hf O Hf O Hf O Gd O O Gd O Gd O O O Gd", "tags": "1110101011001110101010100111111101010000011100000000000110011100111100011122121222121121222221111111221212212122121121211121112222122112211121221111111111", "positions_angstrom": [[3.23, 5.179, 11.782], [7.453, 8.082, 9.812], [0.338, 10.21, 13.575], [5.884, 2.443, 5.638], [0.732, 0.789, 12.423], [0.564, 1.267, 5.553], [6.32, 0.529, 12.784], [8.22, 1.629, 8.438], [8.807, 6.054, 9.641], [3.548, 5.855, 10.376], [4.979, 0.571, 7.404], [3.121, 4.092, 7.821], [3.589, 8.935, 14.212], [2.922, 9.296, 9.413], [7.607, 6.398, 14.44], [8.508, 2.124, 5.399], [9.219, 6.519, 12.317], [9.2, 8.319, 6.016], [2.743, 7.912, 8.579], [8.0, 7.351, 5.41], [5.769, 0.887, 10.046], [5.835, 0.018, 8.657], [3.699, 7.82, 15.414], [1.862, 1.843, 8.916], [3.276, 1.653, 5.77], [5.891, 8.008, 10.288], [8.505, 2.137, 9.946], [3.462, 4.701, 9.25], [10.194, 7.089, 14.818], [7.567, 7.548, 17.499], [10.002, 4.196, 11.01], [2.403, 6.89, 9.783], [7.012, 6.582, 7.686], [8.828, 5.38, 11.159], [3.934, 6.487, 6.308], [4.99, 6.652, 10.252], [9.583, 1.3, 7.635], [5.411, 6.386, 5.614], [4.66, 1.943, 6.588], [0.157, 7.94, 5.366], [6.974, 6.236, 6.085], [8.412, 8.742, 13.865], [5.922, 8.423, 11.823], [9.86, 2.623, 10.705], [1.915, 0.639, 7.824], [9.534, 1.0, 6.032], [1.792, 3.168, 7.953], [2.84, 7.321, 5.449], [8.152, 7.243, 8.647], [7.395, 0.229, 8.25], [2.162, 9.77, 5.563], [4.149, 7.168, 7.75], [7.429, 4.682, 5.767], [3.195, 5.057, 6.533], [1.643, 8.293, 5.946], [3.967, 10.378, 11.694], [4.933, 2.431, 11.952], [9.048, 9.944, 5.764], [7.467, 2.858, 7.68], [7.589, 4.515, 11.736], [3.02, 1.408, 9.94], [5.271, 0.878, 11.593], [4.41, 3.12, 7.677], [1.981, 0.748, 6.178], [2.806, 10.396, 10.568], [0.586, 2.076, 9.847], [5.375, 9.052, 9.11], [1.329, 10.348, 11.228], [7.337, 3.072, 6.072], [9.196, 7.953, 7.618], [1.437, 8.235, 7.543], [8.911, 7.137, 13.805], [4.059, 8.654, 19.051], [0.787, 5.77, 17.854], [2.298, 0.543, 22.206], [0.545, 6.942, 22.63], [3.648, 0.522, 17.956], [2.301, 9.79, 20.622], [0.412, 1.037, 15.742], [5.799, 9.797, 20.618], [9.297, 0.544, 22.204], [5.798, 7.27, 20.819], [9.54, 9.916, 18.531], [5.798, 0.547, 22.202], [7.614, 8.548, 18.874], [0.771, 0.548, 18.615], [5.798, 2.02, 20.812], [7.594, 2.382, 16.639], [7.549, 8.384, 21.102], [7.549, 4.502, 22.575], [5.798, 5.796, 22.207], [0.55, 3.129, 21.104], [4.049, 4.501, 22.578], [0.461, 3.49, 19.042], [6.195, 5.288, 15.257], [0.373, 2.11, 17.374], [8.97, 6.677, 17.519], [2.42, 6.915, 15.823], [9.918, 1.713, 12.08], [9.567, 9.081, 16.686], [0.548, 4.499, 22.575], [9.299, 7.265, 20.809], [8.898, 1.155, 17.793], [7.551, 6.944, 22.629], [4.285, 8.857, 16.574], [7.549, 3.134, 21.101], [2.298, 7.262, 20.816], [0.55, 8.475, 18.924], [4.047, 8.382, 21.106], [9.4, 4.806, 18.447], [7.548, 9.752, 22.577], [0.547, 9.749, 22.572], [7.56, 3.828, 18.795], [2.298, 2.013, 20.814], [6.025, 1.104, 17.271], [1.658, 9.207, 16.587], [4.046, 6.942, 22.634], [5.578, 4.828, 18.576], [9.299, 2.015, 20.814], [3.872, 5.814, 18.371], [4.119, 3.308, 18.963], [2.326, 4.632, 18.512], [4.048, 3.133, 21.104], [0.566, 7.429, 16.567], [6.866, 8.696, 16.573], [2.325, 9.589, 18.443], [2.298, 5.793, 22.207], [5.798, 4.548, 20.62], [4.047, 1.692, 22.63], [4.049, 9.751, 22.579], [4.189, 2.212, 17.033], [7.547, 1.694, 22.627], [9.296, 9.793, 20.619], [2.227, 3.1, 17.147], [5.457, 9.661, 17.884], [9.299, 4.542, 20.618], [0.548, 1.691, 22.633], [9.437, 3.527, 16.929], [9.39, 10.208, 15.006], [5.244, 4.243, 13.915], [9.298, 5.795, 22.201], [6.521, 6.263, 17.445], [0.549, 8.379, 21.101], [2.3, 4.541, 20.623], [6.887, 2.969, 13.04], [7.501, 3.656, 15.076], [4.978, 6.918, 14.964], [6.051, 8.928, 13.772], [8.007, 1.059, 15.156], [3.425, 3.454, 13.023], [3.74, 1.825, 15.179], [5.623, 3.773, 16.816], [1.928, 1.688, 13.051], [2.351, 0.177, 14.8]]}, "structure_after_r2SCAN": {"cell_angstrom": [10.5, 10.5, 28.0], "elements": "O O O O Si O O Si O Si O Si O O O O O Si Si O O Si Si Si O Si O O O Si O O O Si Si O O O Si O Si O O Si O Si O O Si O O O O O Si O O O O O O Si O Si Si O O O Si O O Si O O Hf O O O O O Hf O Hf Hf O O O Hf Hf O Hf Hf O O Hf Hf O O O O O O O O O Hf O O Hf Hf O O O O O O O Hf O O O Hf Hf Hf O Hf Hf O O O Hf O O O Hf O O O Hf O Hf O Hf O Gd O O Gd O Gd O O O Gd", "tags": "1110101011001110101010100111111101010000011100000000000110011100111100011122121222121121222221111111221212212122121121211121112222122112211121221111111111", "positions_angstrom": [[3.137, 5.37, 11.776], [7.458, 8.032, 9.848], [0.502, 10.324, 13.514], [5.884, 2.443, 5.638], [0.8, 0.846, 12.282], [0.564, 1.267, 5.553], [6.324, 0.591, 12.767], [8.22, 1.629, 8.438], [8.882, 6.071, 9.588], [3.51, 5.914, 10.331], [4.979, 0.571, 7.404], [3.121, 4.092, 7.821], [3.439, 8.988, 13.94], [3.004, 9.297, 9.386], [7.536, 6.932, 14.177], [8.508, 2.124, 5.399], [9.317, 6.704, 12.213], [9.2, 8.319, 6.016], [2.753, 7.928, 8.546], [8.0, 7.351, 5.41], [5.775, 0.888, 10.034], [5.835, 0.018, 8.657], [3.661, 8.072, 15.25], [1.862, 1.843, 8.916], [3.276, 1.653, 5.77], [5.88, 8.006, 10.267], [8.516, 2.178, 9.939], [3.441, 4.7, 9.264], [10.198, 7.393, 14.696], [7.654, 8.039, 17.29], [10.035, 4.245, 11.015], [2.356, 6.911, 9.725], [7.012, 6.582, 7.686], [8.908, 5.488, 11.127], [3.934, 6.487, 6.308], [4.97, 6.663, 10.215], [9.583, 1.3, 7.635], [5.411, 6.386, 5.614], [4.66, 1.943, 6.588], [0.157, 7.94, 5.366], [6.974, 6.236, 6.085], [8.565, 9.123, 13.638], [5.876, 8.47, 11.785], [9.866, 2.678, 10.69], [1.915, 0.639, 7.824], [9.534, 1.0, 6.032], [1.792, 3.168, 7.953], [2.84, 7.321, 5.449], [8.152, 7.243, 8.647], [7.395, 0.229, 8.25], [2.162, 9.77, 5.563], [4.149, 7.168, 7.75], [7.429, 4.682, 5.767], [3.195, 5.057, 6.533], [1.643, 8.293, 5.946], [3.962, 10.447, 11.691], [4.986, 2.495, 11.882], [9.048, 9.944, 5.764], [7.467, 2.858, 7.68], [7.667, 4.667, 11.749], [3.051, 1.426, 9.903], [5.276, 0.925, 11.569], [4.41, 3.12, 7.677], [1.981, 0.748, 6.178], [2.846, 10.407, 10.518], [0.61, 2.113, 9.872], [5.418, 9.036, 9.066], [1.335, 10.352, 11.111], [7.337, 3.072, 6.072], [9.196, 7.953, 7.618], [1.437, 8.235, 7.543], [8.981, 7.492, 13.61], [4.127, 9.173, 18.732], [0.794, 6.245, 17.735], [2.37, 1.037, 21.908], [0.618, 7.436, 22.332], [3.659, 0.964, 17.556], [2.374, 10.284, 20.324], [0.469, 1.47, 15.466], [5.871, 10.291, 20.32], [9.369, 1.038, 21.906], [5.871, 7.764, 20.521], [9.608, 10.428, 18.258], [5.87, 1.041, 21.905], [7.735, 9.081, 18.611], [0.852, 1.038, 18.3], [5.87, 2.514, 20.515], [7.688, 2.838, 16.431], [7.622, 8.878, 20.804], [7.621, 4.995, 22.277], [5.87, 6.29, 21.909], [0.622, 3.623, 20.806], [4.122, 4.995, 22.281], [0.545, 3.933, 18.758], [6.234, 5.572, 14.897], [0.487, 2.595, 17.04], [9.048, 7.152, 17.286], [2.413, 7.233, 15.845], [9.924, 1.73, 12.056], [9.598, 9.564, 16.445], [0.62, 4.993, 22.278], [9.371, 7.759, 20.512], [8.992, 1.652, 17.53], [7.624, 7.438, 22.331], [4.344, 9.344, 16.157], [7.621, 3.628, 20.804], [2.37, 7.756, 20.518], [0.592, 8.972, 18.668], [4.119, 8.876, 20.808], [9.48, 5.245, 18.178], [7.621, 10.246, 22.279], [0.619, 10.243, 22.275], [7.627, 4.218, 18.503], [2.371, 2.506, 20.517], [6.074, 1.588, 17.016], [1.693, 9.595, 16.374], [4.118, 7.436, 22.336], [5.642, 5.294, 18.295], [9.372, 2.509, 20.517], [3.953, 6.276, 18.179], [4.162, 3.758, 18.683], [2.394, 5.13, 18.22], [4.12, 3.627, 20.806], [0.553, 7.856, 16.409], [6.91, 9.121, 16.313], [2.352, 10.078, 18.18], [2.37, 6.287, 21.91], [5.87, 5.042, 20.322], [4.12, 2.186, 22.332], [4.122, 10.245, 22.281], [4.244, 2.689, 16.755], [7.619, 2.188, 22.33], [9.368, 10.287, 20.321], [2.303, 3.621, 16.826], [5.46, 10.141, 17.524], [9.371, 5.036, 20.32], [0.62, 2.185, 22.336], [9.55, 4.002, 16.653], [9.455, 10.658, 14.752], [5.349, 4.47, 13.643], [9.37, 6.289, 21.904], [6.625, 6.784, 17.422], [0.621, 8.873, 20.803], [2.373, 5.035, 20.325], [6.98, 3.015, 12.957], [7.63, 4.1, 14.893], [4.938, 7.111, 14.956], [6.161, 9.003, 13.74], [8.077, 1.561, 14.89], [3.436, 3.592, 12.881], [3.835, 2.243, 14.923], [5.651, 4.26, 16.532], [1.992, 1.799, 12.816], [2.538, 0.401, 14.626]]}, "run_times": ["melt and quench of 2 cells with the learned potential PET-MAD, 64 runs (154 atoms): 1,945 to 4,539 s each on 4 vCPUs (AMD EPYC, Intel Xeon).", "r²SCAN relaxation in VASP, 128 runs (154 atoms): 628 to 22,147 s each on 16 vCPUs (AMD EPYC, Intel Xeon).", "HSE06 single point in VASP, 4 runs (154 atoms): 990 to 1,889 s each on 16 vCPUs (AMD EPYC)."]}